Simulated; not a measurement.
{"formula": "C5H8O5Zn", "space_group": "P2_1/c", "property": "relaxed structure and formation energy", "method": {"name": "r²SCAN+rVV10", "program": "dft", "known_error": "On molecular and organic crystals with hydrogen in our tests, none with a Hubbard U, it put 14 formation energies 0.1 eV per atom below their measured enthalpies, and made volumes 5% too small, on average."}, "notes": ["The hull is built from a list of measured and predicted phases of these elements, in the same method. Most of those were relaxed by a learned potential and then loosely by DFT, which in a few left the potential's cell as it was.", "The formation energy leaves out zero-point energy, which matters with so much hydrogen.", "An organic compound can lie far above the hull and still keep, since its bonds change only over high barriers.", "The groups are judged by their atoms' distances, and leave out bonds to metals.", "A label such as H1 counts that element's sites, in the structure's order.", "The formation energy is relative to hcp Zn, H₂ molecules, graphite and O₂ molecules.", "Our list of phases has no other structure of this formula, so none was compared.", "The gap in r²SCAN+rVV10 is typically 20 to 30% too narrow, by our tests."], "structure": {"cell": {"a": 8.482, "b": 8.509, "c": 9.413, "beta": 102.14}, "sites": [["Zn", "4e", 0.1369, 0.1531, 0.3575], ["H", "4e", 0.166, 0.5667, 0.0636], ["H", "4e", 0.2131, 0.1086, 0.6204], ["H", "4e", 0.2167, 0.6589, 0.4071], ["H", "4e", 0.3511, 0.7219, 0.0328], ["H", "4e", 0.4013, 0.5123, 0.8528], ["H", "4e", 0.4209, 0.6036, 0.4674], ["H", "4e", 0.4488, 0.6976, 0.7874], ["H", "4e", 0.4708, 0.026, 0.7734], ["C", "4e", 0.1288, 0.6335, 0.6746], ["C", "4e", 0.2472, 0.1076, 0.0861], ["C", "4e", 0.2782, 0.5662, 0.627], ["C", "4e", 0.3179, 0.6578, 0.5002], ["C", "4e", 0.4225, 0.5751, 0.7576], ["O", "4e", 0.0614, 0.5594, 0.7599], ["O", "4e", 0.0796, 0.7318, 0.1249], ["O", "4e", 0.2164, 0.0319, 0.5426], ["O", "4e", 0.2234, 0.203, 0.184], ["O", "4e", 0.2512, 0.1496, 0.9598]], "relaxed_in": "r²SCAN+rVV10", "before_relaxation": {"source": "a measured one from the Crystallography Open Database", "space_group": "P2_1/c", "cell": {"a": 8.703, "b": 8.599, "c": 9.477, "beta": 102.53}, "sites": [["Zn", "4e", 0.132, 0.1571, 0.3595], ["H", "4e", 0.1679, 0.5541, 0.0605], ["H", "4e", 0.2115, 0.1026, 0.608], ["H", "4e", 0.2223, 0.6492, 0.425], ["H", "4e", 0.3351, 0.7411, 0.0326], ["H", "4e", 0.3908, 0.5195, 0.8437], ["H", "4e", 0.4007, 0.6063, 0.477], ["H", "4e", 0.438, 0.6803, 0.7877], ["H", "4e", 0.4937, 0.0261, 0.7622], ["C", "4e", 0.1276, 0.6298, 0.6779], ["C", "4e", 0.2437, 0.109, 0.0927], ["C", "4e", 0.274, 0.5633, 0.6321], ["C", "4e", 0.3115, 0.6527, 0.5049], ["C", "4e", 0.4158, 0.5733, 0.7627], ["O", "4e", 0.0616, 0.5552, 0.7607], ["O", "4e", 0.0809, 0.7368, 0.1306], ["O", "4e", 0.2064, 0.0331, 0.5436], ["O", "4e", 0.2227, 0.2033, 0.19], ["O", "4e", 0.2457, 0.1511, 0.9675]]}}, "values": {"formation_energy_eV_per_atom": -0.754, "energy_above_hull_meV_per_atom": 95, "cohesive_energy_eV_per_atom": 4.6, "band_gap_eV": 4.71, "gap_is_direct": false, "least_direct_gap_eV": 4.78, "density_g_per_cm3": 2.14, "volume_Å3_per_atom": 8.74, "magnetic_order": "none", "covalent_groups_of_non_metals_per_formula_unit": {"H2O": 1, "C5H6O4": 1}, "dimensions_of_bonding": 2, "is_polar": false, "nearest_neighbours_Å": {"H–O": 0.98, "H–C": 1.09, "C–O": 1.25, "C–C": 1.52, "Zn–O": 1.97}, "neighbours": {"Zn": "5 O at 1.97 to 2.07 Å", "H1 and H2": "1 O at 0.98 to 0.99 Å, facing 1 O at 1.71 to 1.74 Å (O–H···O 151 to 172°)", "H3, H4, H5, H6, H7 and H8": "1 C at 1.09 Å", "C1 and C2": "2 O at 1.25 to 1.28 Å (122 to 123° apart) and 1 C at 1.54 Å", "C3": "4 C (1 at 1.52 and 3 at 1.54 Å)", "C4 and C5": "3 H at 1.09 Å and 1 C at 1.52 to 1.54 Å", "O1, O2, O4 and O5": "1 C at 1.25 to 1.28 Å and 1 Zn at 1.97 to 2.07 Å (C–O–Zn 120 to 127°)", "O3": "2 H at 0.98 and 0.99 Å (110° apart) and 1 Zn at 2.01 Å"}, "lowest_mixture_of_other_formulas": [{"formula": "H2O", "space_group": "R-3", "share_of_atoms": 0.632, "formation_energy_eV_per_atom": -1.067, "structure_is_from": "the Materials Project"}, {"formula": "C", "share_of_atoms": 0.263}, {"formula": "ZnO", "space_group": "P6_3mc", "share_of_atoms": 0.105, "formation_energy_eV_per_atom": -1.665, "structure_is_from": "the Materials Project"}], "energy_above_that_mixture_meV_per_atom": 95}, "measured": ["Measured at 294 K: a = 8.703 Å, b = 8.599 Å, c = 9.477 Å and β = 102.53° (Guo and Zhao, Acta Crystallographica C, 2006; COD 2015658). The relaxed volume is 4.1% smaller. In the measured cell, the relaxed fractional coordinates put every atom but H within 0.10 Å of its measured place, and every H within 0.25 Å. A measured place of H is often rough, above all where it was found with X-rays, which hardly see H and put it too near the atom that it is bonded to.", "Measured: volume 9.11 Å³/atom (294 K, diffraction)."], "notes_on_the_results": {"notes": ["DFT reaches this structure both by itself and after a learned potential has taken the relaxation's first steps. No distortion of lower symmetry was looked for, except any that an order of spins or orbitals brings, so the crystal may be unstable against one.", "The strongest bonds, judged by their lengths, form layers, and the shortest contact between those is H–H at 2.22 Å. Between atoms other than H it is C–O at 3.26 Å.", "The relaxed crystal is itself among the listed phases, and the Materials Project or the COD lists a sample in its space group.", "No moments survive from a start with parallel spins.", "The band gap is indirect, from the zone-boundary point k = (0.5, 0.5, −0.5) to Γ. The least direct gap lies at the zone-boundary point k = (0.5, 0, 0). Here k is in the reciprocal axes of the conventional cell."]}, "run_times": {"relaxation_and_ground_state": ["The learned potential PET-MAD, first guess at the structure, which DFT may not use (76 atoms): 34 s on 4 vCPUs (AMD EPYC).", "r²SCAN+rVV10 single point, 2 runs (76 atoms, 18 k-points, spin-polarised): 46 to 77 s each on 16 vCPUs.", "r²SCAN+rVV10 relaxation, 4 runs (76 atoms): from 48 s (60 k-points, 2 steps) to 3.4 min (18 k-points, 16 steps) on 16 vCPUs, summing to 6.7 min.", "r²SCAN+rVV10 single point with band energies, 2 runs (76 atoms, 18 k-points): 33 s (bands at 47 k-points) and 46 s (bands at 45 k-points) on 16 vCPUs.", "Together these used 2.7 vCPU-hours."]}}